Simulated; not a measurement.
{"formula": "Al2GeS4", "space_group": "Cccm", "property": "spin–orbit splittings at the band edges", "method": {"name": "r²SCAN with spin–orbit coupling", "program": "dft", "known_error": "In our tests on 11 semiconductors with no atom heavier than tellurium, r²SCAN's split-off energies were typically 5% under the measured ones (in Carrier and Wei, arXiv:cond-mat/0403409), while its gaps are usually too narrow, and its spin splittings have had only one test against measurement (Sakano et al., arXiv:1205.3005)."}, "notes": ["The bands, and so the gap, were made self-consistent with spin–orbit coupling, with no atom moved.", "The crystal has an inversion, which with time reversal keeps every level twofold, so no band's spins are split.", "Coordinates of k are in the reciprocal axes of the conventional cell.", "The remaining notes are on the crystal's structure and ground state.", "The gap in r²SCAN is typically 20 to 30% too narrow, by our tests."], "values": {"r²SCAN_gap_without_the_coupling_eV": 2.4, "r²SCAN_gap_with_the_coupling_eV": 2.37, "valence_top_at": "zone-boundary point k = (0, 1, 0)", "conduction_bottom_at": "zone-boundary point k = (0, 1, 0)", "valence_spin_splitting_meV": 0, "valence_spin_splitting_coefficient_α_eV_Å": 0, "conduction_spin_splitting_meV": 0, "conduction_spin_splitting_coefficient_α_eV_Å": 0}, "structure": {"cell": {"a": 5.944, "b": 9.948, "c": 9.92}, "sites": [["Al", "8l", 0.0016, 0.265, 0], ["Ge", "4a", 0, 0, 0.25], ["S", "8k", 0.25, 0.25, 0.1719], ["S", "8l", 0.2266, 0.9201, 0]], "relaxed_in": "r²SCAN", "starting_structure": "a guess, made by putting other elements into another crystal's structure, and relaxing or resizing it with learned potentials"}, "ground_state": {"method": "r²SCAN", "program": "dft", "energy_above_hull_meV_per_atom": 128, "magnetic_order": "none"}, "notes_on_the_results": {"notes": ["Without the coupling, neither edge is a threefold level that lies clear of the other bands, so no split-off energy is given."]}, "run_times": {"this_property": ["r²SCAN+SOC single point with band energies (14 atoms, 32 k-points, with a search for the band edges over many further k-points): 14 s on 16 vCPUs (AMD EPYC)."]}}